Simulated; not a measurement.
{"conductor": "Rh (fcc)", "boundary": "Σ11 (113)[1-10] symmetric tilt boundary", "disorientation_deg": 50.5, "guest": "H", "series": ["The resistance that guests add to the Σ11 (113)[1-10] symmetric tilt boundary of Rh (fcc)", "The resistance that H adds to conductors' grain boundaries"], "method": "Landauer transmission at zero bias between two semi-infinite perfect crystals, from plane-wave PAW DFT in our DFT code, in r²SCAN, PBEsol and LAK (the meta-GGA of Lebeda, Aschebrock and Kümmel), all on one structure. The junction's potential comes from a slab of 46 atoms, with about 15 Å or more of each crystal, k-points that span 38 Å or more, a Gaussian smearing of 0.1 eV and no search for lower electronic states. The program then solved that slab again with Fermi–Dirac occupations at 300 K, on k-points that it chose for an error of 1% in the resistance (450 inequivalent ones in r²SCAN, where the table of runs counts the first run's). Each crystal's potential comes from a bulk run of its own. The plane waves fade out smoothly around 510 eV in r²SCAN, 480 eV in PBEsol and 570 eV in LAK. The conductance per area, G, is averaged over the electrons' energies at 300 K, with the atoms at rest, and is summed over 1,812 inequivalent k-points in r²SCAN, which the program refined. With G₁ and G₂ the perfect crystals' ballistic conductances, the specific resistance is 1/G − (1/G₁ + 1/G₂)/2, a formula that takes the arriving electrons' directions to be randomised. 1 fΩ m² is 10⁻¹⁵ Ω m². Those sizes and methods are of the cell with 8.35 guests per nm². The clean boundary has the same cutoffs, in its own repeat.", "structure_found_by": "The clean boundary is flat, ordered and at 0 K. 3,020 trials on interatomic potentials, ranked by the learned potential PET-MAD, proposed its forms. r²SCAN relaxed the best in a periodic bicrystal, whose boundaries are about 14 Å apart, and this is the lowest that ended soundly, or the simplest that ties with it. It was then set between two perfect crystals at r²SCAN's lattice, which were held at the offset of that bicrystal's grains, and r²SCAN relaxed the 22 Å between them again, in a slab with about 7 Å or more of each. At 1.19 guests per nm², a learned potential proposed the guest's sites, r²SCAN relaxed 8 of them, and the lowest sound one was taken. Each denser cell starts from that site in a smaller repeat, with no new search, so it needn't be the lowest form at its coverage, and whether it would form wasn't calculated. Every cell was relaxed as a bicrystal with guests at one of its two boundaries, whose grains could part and slide, and then between perfect crystals as the clean one was. The guests are an ordered array, and not a random one. The dilute guest had no moment over 0.1 μB, so no cell has spin.", "tests": "On 15 ordered grain boundaries in 11 conductors, 25 Å of each crystal in the slab changed the resistance by at most 0.5%. Relaxing a region about 10 Å thicker around each of those boundaries changed its resistance by at most 2%. As a second code, SIESTA with TBtrans repeated 200 of our smaller ordered boundaries in PBEsol, on the same structures and by the same formula. Of those, 95 had a guest, and 183 were drawn at random. It gave no result on 2 more. Our DFT code's whole resistance differed from SIESTA's by a median 1.3%, and by at most 20%. In seven null tests, in which the guest was the host's own atom in a shaken supercell, the resistance came within 1.5% of the clean boundary's, and our margin for a real change is twice that. Without the refined run, what the guests add in the main method moved by a median 0.2% of the clean boundary's resistance, and by at most 3%, in 51 cells of 19 cases. A null test at copper's coherent twin was then 3.6% off, so without that run the margin is 7% at a boundary that reflects under a tenth.", "lab_check": "We found no usable measurement of what a known amount of an impurity adds to a boundary's resistance. On elemental metals' clean boundaries this method missed its lab check, as in earlier studies, since real polycrystals resisted up to several times as much.", "the_dilute_site": {"about": "In r²SCAN, PBEsol and RPBE, on r²SCAN's structures, scaled to each method's lattice, at a fixed length and at 0 K. A negative energy favours the boundary over the guest's lowest site in the bulk. In 20 tests, twice the area moved such an energy by about 0.04 eV on average (3 to 6% of the mean size), and by 0.2 eV at most. The lab check above isn't of these energies.", "sort": "an added atom", "distance_from_the_boundary's_plane_A": 0.58, "segregation_energy_eV": {"r²SCAN": -0.17, "PBEsol": -0.18, "RPBE": -0.15}}, "by_coverage": [{"guests_per_nm2": 1.19, "guests'_spacing_along_their_rows_and_between_those_A": [8.9, 9.4], "doubts": ["Some of these results are doubtful; see the notes after them."], "results": {"r²SCAN": {"specific_resistance_fOhm_m2": 0.198, "conductance_per_fOhm_m2": 1.608, "perfect_crystal's_ballistic_conductance_per_fOhm_m2": 2.36, "percent_of_channels_reflected": 31.9, "program's_estimate_of_the_k_sum's_error_in_the_conductance_percent": 0.8}, "PBEsol": {"specific_resistance_fOhm_m2": 0.205, "conductance_per_fOhm_m2": 1.586, "perfect_crystal's_ballistic_conductance_per_fOhm_m2": 2.35, "percent_of_channels_reflected": 32.5, "program's_estimate_of_the_k_sum's_error_in_the_conductance_percent": 0.8}, "LAK": {"specific_resistance_fOhm_m2": 0.191, "conductance_per_fOhm_m2": 1.637, "perfect_crystal's_ballistic_conductance_per_fOhm_m2": 2.38, "percent_of_channels_reflected": 31.2, "program's_estimate_of_the_k_sum's_error_in_the_conductance_percent": 0.7}}, "clean_boundary's_specific_resistance_fOhm_m2": {"r²SCAN": 0.194, "PBEsol": 0.201, "LAK": 0.186}, "added_resistance_fOhm_m2": {"r²SCAN": 0.004, "PBEsol": 0.003, "LAK": 0.005}, "added_as_percent_of_the_clean": {"r²SCAN": 2, "PBEsol": 2, "LAK": 3}, "agreement": "The change is within our margin of 3% in every method.", "in_r²SCAN": {"guest's_neighbours_within_1.25_times_its_shortest_bonds_A": {"Rh": [1.88, 1.88, 1.93, 2.02, 2.02]}, "widening_over_the_clean_boundary_A": 0.02, "grains'_slide_from_the_start_A": 0.0, "largest_change_in_a_distance_under_3.5_A_from_the_start_A": 0.02, "guest's_Bader_charge_e": -0.09}, "notes_on_the_results": {"doubts": ["In r²SCAN and LAK this cell or the clean one lacks the second, refined self-consistent run, so their difference is less sure."]}}, {"guests_per_nm2": 2.78, "guests'_spacing_along_their_rows_and_between_those_A": [6.0, 6.0], "results": {"r²SCAN": {"specific_resistance_fOhm_m2": 0.203, "conductance_per_fOhm_m2": 1.597, "perfect_crystal's_ballistic_conductance_per_fOhm_m2": 2.36, "percent_of_channels_reflected": 32.4, "program's_estimate_of_the_k_sum's_error_in_the_conductance_percent": 0.8}, "PBEsol": {"specific_resistance_fOhm_m2": 0.209, "conductance_per_fOhm_m2": 1.572, "perfect_crystal's_ballistic_conductance_per_fOhm_m2": 2.34, "percent_of_channels_reflected": 32.9, "program's_estimate_of_the_k_sum's_error_in_the_conductance_percent": 0.8}, "LAK": {"specific_resistance_fOhm_m2": 0.196, "conductance_per_fOhm_m2": 1.626, "perfect_crystal's_ballistic_conductance_per_fOhm_m2": 2.38, "percent_of_channels_reflected": 31.8, "program's_estimate_of_the_k_sum's_error_in_the_conductance_percent": 0.8}}, "clean_boundary's_specific_resistance_fOhm_m2": {"r²SCAN": 0.194, "PBEsol": 0.201, "LAK": 0.186}, "added_resistance_fOhm_m2": {"r²SCAN": 0.008, "PBEsol": 0.008, "LAK": 0.009}, "added_as_percent_of_the_clean": {"r²SCAN": 4, "PBEsol": 4, "LAK": 5}, "agreement": "All 3 methods with a value have it raise the resistance, by 4% to 5%.", "in_r²SCAN": {"guest's_neighbours_within_1.25_times_its_shortest_bonds_A": {"Rh": [1.88, 1.88, 1.93, 2.01, 2.01]}, "widening_over_the_clean_boundary_A": 0.04, "grains'_slide_from_the_start_A": 0.0, "largest_change_in_a_distance_under_3.5_A_from_the_start_A": 0.05, "guest's_Bader_charge_e": -0.09}}, {"guests_per_nm2": 8.35, "guests'_spacing_along_their_rows_and_between_those_A": [2.7, 4.5], "results": {"r²SCAN": {"specific_resistance_fOhm_m2": 0.233, "conductance_per_fOhm_m2": 1.523, "perfect_crystal's_ballistic_conductance_per_fOhm_m2": 2.36, "percent_of_channels_reflected": 35.5, "program's_estimate_of_the_k_sum's_error_in_the_conductance_percent": 0.7}, "PBEsol": {"specific_resistance_fOhm_m2": 0.238, "conductance_per_fOhm_m2": 1.505, "perfect_crystal's_ballistic_conductance_per_fOhm_m2": 2.35, "percent_of_channels_reflected": 35.9, "program's_estimate_of_the_k_sum's_error_in_the_conductance_percent": 0.7}, "LAK": {"specific_resistance_fOhm_m2": 0.226, "conductance_per_fOhm_m2": 1.548, "perfect_crystal's_ballistic_conductance_per_fOhm_m2": 2.38, "percent_of_channels_reflected": 35.1, "program's_estimate_of_the_k_sum's_error_in_the_conductance_percent": 0.7}}, "clean_boundary's_specific_resistance_fOhm_m2": {"r²SCAN": 0.194, "PBEsol": 0.201, "LAK": 0.186}, "added_resistance_fOhm_m2": {"r²SCAN": 0.039, "PBEsol": 0.037, "LAK": 0.04}, "added_as_percent_of_the_clean": {"r²SCAN": 20, "PBEsol": 18, "LAK": 22}, "agreement": "All 3 methods with a value have it raise the resistance, by 18% to 22%.", "in_r²SCAN": {"guest's_neighbours_within_1.25_times_its_shortest_bonds_A": {"Rh": [1.9, 1.9, 1.95, 1.98, 1.98]}, "widening_over_the_clean_boundary_A": 0.12, "grains'_slide_from_the_start_A": 0.01, "largest_change_in_a_distance_under_3.5_A_from_the_start_A": 0.1, "guest's_Bader_charge_e": -0.1}}], "the_boundary": {"about": "In r²SCAN, for the clean boundary in the periodic bicrystal. A bond joins atoms within 3.24 Å. An atom is disturbed if its neighbours lie, as a root mean square, over a tenth of the shortest bond from their places in either grain.", "lattice_constants_A": [3.801, 3.801, 3.801], "energy_J_m2": 0.515, "excess_volume_A3_per_A2": 0.12, "repeat's_area_A2": 12.0, "the_boundary's_plane_is": "a mirror", "disturbed_atoms_per_nm2": 25.0, "net_bonds_missing_per_nm2": 8.3, "shortest_distances_A": {"bicrystal": {"Rh–Rh": 2.53}, "bulk": {"Rh–Rh": 2.69}}}, "structure_at_8.35_guests_per_nm2": {"guest's_place_among_the_atoms_between_counted_from_0": 10, "repeat_in_the_plane_A": [[2.6874, 0.0, 0.0], [1.3437, 4.4566, 0.0]], "lower_crystal": {"fills_the_heights_below_A": 2.928, "vectors_A": [[-2.6874, 0.0, 0.0], [1.3437, -4.4566, 0.0], [1.3437, -2.0257, 1.1459]], "atoms_A": [["Rh", 1.341, 0.01, 6.938]]}, "atoms_between_A": [["Rh", 1.341, 1.63, 3.506], ["Rh", 1.341, 4.062, 4.649], ["Rh", 2.685, 2.038, 5.795], ["Rh", 1.341, 0.014, 6.944], ["Rh", 1.341, 2.446, 8.085], ["Rh", 2.685, 0.419, 9.233], ["Rh", 2.685, 2.842, 10.369], ["Rh", 1.341, 0.82, 11.537], ["Rh", 1.341, 3.249, 12.607], ["Rh", 2.685, 1.245, 13.886], ["H", 1.341, 0.083, 14.557], ["Rh", 1.341, 3.24, 15.212], ["Rh", 1.341, 0.841, 16.354], ["Rh", 2.685, 2.848, 17.497], ["Rh", 2.685, 0.422, 18.636], ["Rh", 1.341, 2.454, 19.786], ["Rh", 1.341, 0.023, 20.924], ["Rh", 2.685, 2.048, 22.071], ["Rh", 1.341, 4.073, 23.22], ["Rh", 1.341, 1.64, 24.36]], "upper_crystal": {"fills_the_heights_above_A": 24.94, "vectors_A": [[2.6874, 0.0, 0.0], [-1.3437, 4.4566, 0.0], [-1.3437, 2.0257, 1.1459]], "atoms_A": [["Rh", 1.341, 0.02, 20.929]]}}, "run_times": ["r²SCAN relaxation between two leads, in our DFT code, 2 runs (31 to 32 atoms): 23 to 104 s each on 16 vCPUs (AMD EPYC).", "r²SCAN relaxation of a bicrystal and its third vector, in our DFT code, 2 runs (168 to 169 atoms): 13 to 15 s each on one H200.", "r²SCAN relaxation between two leads, in our DFT code, 2 runs (94 to 218 atoms): 19 to 50 s each on one H200.", "transmission in our DFT code, with no result as it passed its time limit, 2 runs: 7,204 s each on one H200.", "r²SCAN transmission in our DFT code, in which at least one calculation stopped for want of memory: 436 s on 32 vCPUs (AMD EPYC).", "r²SCAN transmission in our DFT code, 2 runs (136 to 316 atoms): 502 to 536 s each on one H200.", "PBEsol transmission in our DFT code, 2 runs (136 to 316 atoms): 441 to 4,775 s each on one H200.", "LAK transmission in our DFT code, in which at least one calculation stopped for want of memory: 144 s on 32 vCPUs (AMD EPYC).", "LAK transmission in our DFT code, 2 runs (136 to 316 atoms): 624 to 752 s each on one H200.", "r²SCAN transmission in our DFT code, 2 runs (45 to 46 atoms): 2,894 to 5,395 s each on 32 vCPUs (AMD EPYC, Intel Xeon).", "PBEsol transmission in our DFT code, 2 runs (45 to 46 atoms): 702 to 3,235 s each on 32 vCPUs (AMD EPYC).", "LAK transmission in our DFT code, 2 runs (45 to 46 atoms): 806 to 8,221 s each on 32 vCPUs (AMD EPYC).", "r²SCAN relaxation of a bicrystal and its third vector, in our DFT code, 4 runs (24 to 73 atoms): 20 to 153 s each on 16 vCPUs (AMD EPYC, Intel Xeon)."]}